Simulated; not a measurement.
{"formula": "Cs3GeAsSe5", "space_group": "P2_1/c", "property": "spin–orbit splittings at the band edges", "method": {"name": "r²SCAN with spin–orbit coupling", "program": "dft", "known_error": "In our tests on 11 semiconductors with no atom heavier than tellurium, r²SCAN's split-off energies were typically 5% under the measured ones (in Carrier and Wei, arXiv:cond-mat/0403409), while its gaps are usually too narrow, and its spin splittings have had only one test against measurement (Sakano et al., arXiv:1205.3005)."}, "notes": ["The bands, and so the gap, were made self-consistent with spin–orbit coupling, with no atom moved.", "The crystal has an inversion, which with time reversal keeps every level twofold, so no band's spins are split.", "Coordinates of k are in the reciprocal axes of the conventional cell.", "The remaining notes are on the crystal's structure and ground state.", "The gap in r²SCAN+rVV10 is typically 20 to 30% too narrow, by our tests."], "structure": {"cell": {"a": 7.505, "b": 9.665, "c": 19.878, "beta": 103.14}, "sites": [["Cs", "4e", 0.0911, 0.1905, 0.4583], ["Cs", "4e", 0.1644, 0.0571, 0.2402], ["Cs", "4e", 0.3878, 0.7117, 0.4141], ["Ge", "4e", 0.4182, 0.71, 0.6281], ["As", "4e", 0.3316, 0.0459, 0.7024], ["Se", "4e", 0.0572, 0.1259, 0.6361], ["Se", "4e", 0.2378, 0.539, 0.5671], ["Se", "4e", 0.2829, 0.1149, 0.8183], ["Se", "4e", 0.2896, 0.7032, 0.223], ["Se", "4e", 0.4654, 0.5901, 0.0711]], "relaxed_in": "r²SCAN+rVV10", "starting_structure": "a calculated one from the Materials Project"}, "values": {"r²SCAN_gap_without_the_coupling_eV": 2.22, "r²SCAN_gap_with_the_coupling_eV": 2.16, "valence_top_at": "near k = (0.08, 0, −0.33)", "conduction_bottom_at": "near k = (0.19, 0, −0.25)", "valence_spin_splitting_meV": 0, "valence_spin_splitting_coefficient_α_eV_Å": 0, "conduction_spin_splitting_meV": 0, "conduction_spin_splitting_coefficient_α_eV_Å": 0}, "ground_state": {"method": "r²SCAN+rVV10", "program": "dft", "energy_above_hull_meV_per_atom": 0, "magnetic_order": "none"}, "notes_on_the_results": {"notes": ["Without the coupling, neither edge is a threefold level that lies clear of the other bands, so no split-off energy is given."]}, "run_times": {"this_property": ["r²SCAN single point, 2 runs (40 atoms): 18 s (9 k-points) and 20 s (30 k-points) on 16 vCPUs.", "r²SCAN single point with band energies, 3 runs (40 atoms, 9 k-points): from 36 s (bands at 29 k-points) to 83 s (bands at 34 k-points) on 16 vCPUs (Intel Xeon), summing to 3.0 min.", "r²SCAN+SOC single point with band energies (40 atoms, 9 k-points, with a search for the band edges over many further k-points): 2.6 min on 16 vCPUs (Intel Xeon).", "Together these used 1.7 vCPU-hours."]}}